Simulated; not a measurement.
{"formula": "La5Mo4O16", "space_group": "P1", "property": "phonon spectrum", "method": {"name": "harmonic phonons by finite displacements in r²SCAN+U", "program": "The DFT code for the forces and phonopy 4.13 for the interpolation, with our own scripts for the force constants and sums", "known_error": "In our tests of r²SCAN on magnetic insulators, mostly with a U, the highest optical frequency at Γ, without any longitudinal shift, was typically 1% from the measured one and at worst 35% (17 crystals), and the entropy, which lacks the spins' part, up to 22% too low (4)."}, "notes": ["The force constants are from frozen waves at 8 distinct wavevectors, on a superlattice that is at least 11 Å across.", "The LO–TO splitting is from Born charges and ε∞ found by perturbation theory with PBEsol+U, on the crystal as relaxed in PBEsol+U, with a U of 4.38 eV on Mo, so the longitudinal modes and the highest frequency are less sure than the rest.", "The sums over the modes are given whether or not the crystal survives to each temperature, and leave out anharmonicity, thermal expansion and the spins' part.", "The forces are those of its calculated ferrimagnetic order at 0 K.", "An instability between the calculated wavevectors could be missed, as could a weak one to a uniform strain.", "The Debye temperature is that of a Debye spectrum with the same mean frequency, and can lie far from the usual one, which rests on the sound waves.", "The dispersion's lines are in the reciprocal axes of the conventional cell, and run from Γ up to the wave that doubles the primitive cell. A point with * is interpolated, which is least sure for the lowest branches, and can make a real mode imaginary. At ζ = 0 the longitudinal modes have their shift for that direction.", "Wavevectors q are in the reciprocal axes of the conventional cell.", "The remaining notes are on the crystal's structure and ground state.", "A U works against bonds between atoms of Mo or W, and favours moments in their place. There are such bonds in this crystal, whose energy above the hull may therefore be much too high, unless the competing phases have them too.", "The gap in r²SCAN+U may be too narrow, but a U on Mo or W can also open a gap in a crystal that is really a metal.", "r²SCAN+U can choose the wrong magnetic order, or give one to a crystal that really has none.", "With a U, an order of the d orbitals can distort a crystal far more than it really does."], "caution": "Some of these results are doubtful; see the notes after them.", "structure": {"cell": {"a": 5.651, "b": 5.66, "c": 10.48, "alpha": 93.53, "beta": 93.95, "gamma": 90.07}, "sites": [["La", "1a", 0, 0, 0], ["La", "1a", 0.0288, 0.5081, 0.724], ["La", "1a", 0.4713, 0.9701, 0.3087], ["La", "1a", 0.5137, 0.0232, 0.7135], ["La", "1a", 0.9593, 0.4819, 0.2972], ["Mo", "1a", 0.4331, 0.4351, 0.1132], ["Mo", "1a", 0.4952, 0.4946, 0.5087], ["Mo", "1a", 0.5557, 0.5557, 0.9021], ["Mo", "1a", 0.9942, 0.9929, 0.5083], ["O", "1a", 0.0701, 0.0762, 0.6816], ["O", "1a", 0.1837, 0.2827, 0.4627], ["O", "1a", 0.2096, 0.2101, 0.1811], ["O", "1a", 0.2219, 0.6846, 0.1478], ["O", "1a", 0.2907, 0.7744, 0.8675], ["O", "1a", 0.2978, 0.8085, 0.5057], ["O", "1a", 0.3038, 0.3085, 0.9426], ["O", "1a", 0.4511, 0.4511, 0.7038], ["O", "1a", 0.5411, 0.5436, 0.3144], ["O", "1a", 0.6822, 0.223, 0.1494], ["O", "1a", 0.6841, 0.6795, 0.07], ["O", "1a", 0.6902, 0.1784, 0.5094], ["O", "1a", 0.7736, 0.2905, 0.8684], ["O", "1a", 0.779, 0.7825, 0.8324], ["O", "1a", 0.8106, 0.7021, 0.5502], ["O", "1a", 0.9199, 0.9158, 0.3329]], "relaxed_in": "r²SCAN+U (U = 2.7 eV on Mo)", "starting_structure": "a calculated one from the Materials Project"}, "values": {"has_imaginary_modes": null, "highest_frequency_cm-1": 763, "optical_frequencies_at_gamma_cm-1": [65, 75, 78, 84, 89, 93, 103, 105, 114, 117, 124, 129, 135, 143, 148, 153, 158, 166, 169, 180, 191, 198, 213, 215, 221, 233, 243, 250, 255, 269, 275, 277, 282, 293, 299, 316, 317, 320, 323, 330, 339, 345, 350, 357, 362, 376, 382, 412, 417, 420, 431, 448, 453, 470, 484, 486, 491, 510, 522, 524, 531, 554, 554, 574, 584, 597, 602, 624, 669, 691, 733, 755], "frequencies_at_zone_boundary_cm-1": {"q = (1/2, 1/2, 1/2)": [11, 58, 66, 76, 79, 84, 89, 93, 96, 98, 105, 111, 127, 130, 144, 147, 150, 158, 162, 166, 173, 181, 187, 191, 194, 213, 216, 228, 230, 238, 245, 252, 261, 263, 281, 291, 296, 303, 317, 321, 329, 333, 341, 346, 350, 358, 370, 373, 381, 389, 391, 407, 408, 422, 464, 465, 478, 482, 492, 498, 509, 537, 545, 548, 549, 571, 582, 595, 607, 618, 649, 673, 686, 725, 757], "q = (1/2, 1/2, 0)": [17, 54, 59, 69, 80, 85, 89, 91, 96, 102, 105, 107, 124, 132, 146, 147, 149, 156, 161, 167, 168, 172, 181, 197, 204, 214, 223, 228, 232, 241, 248, 259, 260, 272, 278, 285, 294, 303, 309, 323, 328, 331, 342, 344, 351, 358, 372, 374, 382, 388, 398, 402, 408, 421, 456, 468, 479, 481, 492, 496, 501, 539, 544, 547, 554, 571, 582, 595, 608, 620, 658, 665, 687, 723, 758], "q = (0, 0, 1/2)": [33, 47, 49, 53, 66, 73, 87, 92, 97, 100, 108, 110, 117, 124, 126, 138, 142, 147, 157, 163, 170, 176, 188, 195, 201, 207, 213, 221, 233, 241, 251, 260, 266, 272, 286, 288, 299, 301, 314, 319, 324, 328, 332, 345, 351, 354, 356, 370, 378, 411, 413, 420, 422, 438, 444, 452, 472, 480, 487, 508, 516, 522, 526, 534, 544, 555, 584, 588, 598, 625, 669, 676, 709, 736, 755], "q = (0, 1/2, 0)": [43, 64, 68, 72, 76, 79, 89, 91, 96, 105, 113, 116, 120, 125, 133, 140, 157, 161, 169, 170, 175, 182, 184, 193, 199, 204, 218, 221, 245, 249, 252, 255, 264, 273, 275, 280, 281, 298, 307, 313, 316, 336, 338, 343, 348, 357, 364, 376, 381, 389, 402, 409, 425, 444, 450, 466, 468, 484, 490, 502, 507, 528, 539, 549, 557, 565, 583, 591, 608, 625, 666, 688, 714, 724, 754], "q = (0, 1/2, 1/2)": [52, 65, 68, 71, 76, 78, 84, 90, 94, 99, 110, 113, 120, 129, 137, 148, 154, 164, 168, 172, 176, 180, 189, 194, 197, 210, 219, 226, 228, 243, 250, 256, 259, 265, 276, 279, 286, 298, 306, 313, 327, 336, 338, 345, 349, 355, 358, 374, 380, 395, 404, 407, 427, 443, 454, 455, 478, 481, 483, 505, 523, 526, 534, 546, 558, 575, 584, 586, 613, 625, 643, 689, 722, 726, 754], "q = (1/2, 0, 0)": [54, 64, 70, 72, 78, 81, 89, 90, 100, 104, 108, 112, 120, 128, 130, 136, 148, 161, 165, 174, 180, 185, 190, 199, 207, 210, 219, 231, 236, 249, 254, 256, 261, 269, 271, 273, 291, 301, 309, 319, 324, 327, 334, 342, 350, 353, 359, 365, 380, 398, 406, 415, 419, 445, 450, 456, 478, 482, 491, 499, 512, 529, 539, 543, 550, 566, 579, 588, 612, 624, 667, 693, 716, 724, 755], "q = (1/2, 0, 1/2)": [56, 59, 70, 75, 76, 85, 87, 94, 97, 103, 105, 110, 116, 126, 133, 140, 158, 161, 168, 176, 180, 185, 189, 198, 203, 212, 214, 224, 236, 240, 246, 253, 256, 268, 278, 283, 292, 299, 313, 317, 322, 331, 338, 340, 344, 352, 364, 371, 389, 392, 404, 411, 420, 446, 451, 459, 468, 484, 494, 507, 520, 527, 532, 541, 555, 573, 581, 587, 612, 623, 646, 693, 723, 728, 754]}, "dispersion_cm-1": {"(ζ, 0, 0)": {"ζ = 0": [0, 0, 0, 65, 75, 78, 87, 89, 93, 103, 106, 116, 120, 125, 130, 137, 144, 150, 154, 163, 166, 170, 181, 197, 199, 214, 217, 222, 240, 247, 253, 260, 269, 275, 279, 288, 293, 313, 316, 318, 321, 324, 330, 343, 349, 357, 362, 372, 377, 388, 414, 417, 427, 441, 449, 453, 473, 486, 486, 502, 510, 524, 530, 533, 554, 566, 575, 593, 602, 611, 669, 690, 699, 733, 755], "ζ = 1/4*": [41, 48, 60, 72, 80, 82, 87, 89, 97, 100, 107, 112, 116, 122, 134, 139, 146, 153, 159, 161, 171, 175, 188, 197, 202, 217, 219, 229, 245, 247, 251, 257, 264, 273, 278, 282, 293, 306, 312, 314, 320, 328, 337, 341, 345, 356, 360, 373, 376, 395, 409, 415, 427, 443, 447, 457, 478, 482, 488, 499, 514, 521, 534, 541, 549, 570, 579, 591, 606, 616, 673, 686, 705, 730, 756], "ζ = 1/2": [54, 64, 70, 72, 78, 81, 89, 90, 100, 104, 108, 112, 120, 128, 130, 136, 148, 161, 165, 174, 180, 185, 190, 199, 207, 210, 219, 231, 236, 249, 254, 256, 261, 269, 271, 273, 291, 301, 309, 319, 324, 327, 334, 342, 350, 353, 359, 365, 380, 398, 406, 415, 419, 445, 450, 456, 478, 482, 491, 499, 512, 529, 539, 543, 550, 566, 579, 588, 612, 624, 667, 693, 716, 724, 755]}, "(0, ζ, 0)": {"ζ = 0": [0, 0, 0, 65, 75, 78, 84, 89, 93, 103, 106, 114, 117, 124, 134, 136, 144, 149, 153, 166, 168, 171, 180, 195, 198, 213, 217, 226, 234, 250, 255, 256, 270, 275, 279, 283, 293, 299, 316, 319, 323, 329, 339, 343, 347, 352, 362, 375, 382, 394, 414, 417, 426, 436, 450, 455, 470, 486, 487, 504, 510, 523, 531, 533, 554, 569, 574, 595, 602, 610, 669, 690, 696, 733, 755], "ζ = 1/4*": [40, 46, 56, 72, 79, 80, 86, 91, 95, 101, 107, 112, 119, 125, 136, 137, 147, 148, 157, 168, 170, 175, 178, 192, 202, 216, 219, 233, 237, 247, 249, 259, 268, 271, 276, 286, 290, 296, 313, 317, 320, 330, 336, 339, 348, 357, 365, 374, 381, 393, 406, 413, 430, 437, 450, 461, 473, 486, 487, 495, 514, 523, 533, 544, 554, 567, 579, 595, 606, 616, 673, 683, 702, 730, 756], "ζ = 1/2": [43, 64, 68, 72, 76, 79, 89, 91, 96, 105, 113, 116, 120, 125, 133, 140, 157, 161, 169, 170, 175, 182, 184, 193, 199, 204, 218, 221, 245, 249, 252, 255, 264, 273, 275, 280, 281, 298, 307, 313, 316, 336, 338, 343, 348, 357, 364, 376, 381, 389, 402, 409, 425, 444, 450, 466, 468, 484, 490, 502, 507, 528, 539, 549, 557, 565, 583, 591, 608, 625, 666, 688, 714, 724, 754]}, "(0, 0, ζ)": {"ζ = 0": [0, 0, 0, 66, 75, 79, 88, 90, 93, 103, 105, 114, 118, 124, 130, 136, 144, 153, 158, 164, 167, 174, 181, 197, 199, 213, 216, 222, 233, 245, 251, 256, 269, 275, 281, 291, 299, 303, 316, 319, 321, 323, 330, 345, 349, 353, 361, 364, 382, 411, 414, 417, 420, 431, 449, 453, 470, 485, 487, 501, 512, 522, 526, 533, 554, 555, 584, 587, 601, 624, 667, 670, 704, 733, 755], "ζ = 1/4*": [20, 26, 39, 59, 70, 79, 87, 91, 94, 104, 107, 113, 115, 124, 128, 136, 145, 149, 157, 163, 167, 175, 186, 196, 200, 211, 214, 222, 232, 243, 251, 257, 269, 272, 284, 289, 299, 302, 314, 319, 323, 326, 329, 345, 349, 354, 358, 366, 380, 411, 414, 417, 421, 434, 447, 452, 471, 482, 487, 504, 514, 522, 526, 533, 550, 555, 584, 587, 600, 625, 669, 672, 706, 734, 755], "ζ = 1/2": [33, 47, 49, 53, 66, 73, 87, 92, 97, 100, 108, 110, 117, 124, 126, 138, 142, 147, 157, 163, 170, 176, 188, 195, 201, 207, 213, 221, 233, 241, 251, 260, 266, 272, 286, 288, 299, 301, 314, 319, 324, 328, 332, 345, 351, 354, 356, 370, 378, 411, 413, 420, 422, 438, 444, 452, 472, 480, 487, 508, 516, 522, 526, 534, 544, 555, 584, 588, 598, 625, 669, 676, 709, 736, 755]}}, "density_of_states": {"bin_width_cm-1": 40, "percent_of_modes": [1, 6, 10, 7, 8, 7, 8, 6, 9, 5, 5, 5, 5, 5, 4, 2, 2, 2, 2, 0]}, "mean_frequency_cm-1": 324, "mean_frequency_by_element_cm-1": {"La": 122, "Mo": 253, "O": 404}, "debye_temperature_of_the_mean_frequency_K": 621, "widest_gap_cm-1": 16, "branch_groups": [{"branches": 70, "range_cm-1": [0, 626], "kinetic_energy_percent": {"O": 62, "La": 21, "Mo": 17}}, {"branches": 4, "range_cm-1": [642, 739], "kinetic_energy_percent": {"O": 92}}, {"branches": 1, "range_cm-1": [751, 763], "kinetic_energy_percent": {"O": 99}}], "zero_point_energy_meV_per_atom": 60.2, "vibrational_free_energy_meV_per_atom": {"50 K": 60, "100 K": 58, "200 K": 47, "298 K": 28, "600 K": -67, "1000 K": -249}, "vibrational_entropy_J_per_K_mol_atoms": {"50 K": 1.9, "100 K": 6.1, "200 K": 14.8, "298 K": 22.0, "600 K": 37.3, "1000 K": 49.6}, "isochoric_heat_capacity_J_per_K_mol_atoms": {"50 K": 3.7, "100 K": 8.9, "200 K": 16.2, "298 K": 19.8, "600 K": 23.4, "1000 K": 24.4}, "isochoric_specific_heat_at_298_K_J_per_g_K": 0.372, "mean_on_site_force_constant_N_per_m": {"La": 165, "Mo": 480, "O": 181}, "rms_displacement_along_one_axis_at_298_K_Å": null, "rms_displacement_along_one_axis_at_0_K_Å": null, "rms_displacement_by_axis_at_298_K_Å": null}, "ground_state": {"method": "r²SCAN+U", "program": "dft", "energy_above_hull_meV_per_atom": 19, "magnetic_order": "ferrimagnetic"}, "notes_on_the_results": {"notes": ["The mode of 11 cm⁻¹ at q = (1/2, 1/2, 1/2) is within the calculation's noise of zero, and so might be imaginary.", "The optical frequencies at Γ are without the shift of the longitudinal modes, which takes none above the highest.", "The zone's boundary is listed only where a wave doubles the cell. The softest mode there has 73% of its kinetic energy on La and 26% on O.", "A mode at Γ or on the zone's boundary is too soft, beside the calculation's noise, to be sure of its frequency or that it's real, so the displacements are unsettled and may be far off, and the sums at 50 to 200 K are less sure than the rest.", "Its d or f orbitals are ordered, and how its modes split depends on which of their states the search found.", "The remaining notes are on the crystal's structure and ground state.", "The crystal's relaxation began in space group P-1 with 25 atoms in the primitive cell, and didn't keep that symmetry."]}, "run_times": {"this_property": ["r²SCAN+U single point, 676 runs (spin-polarised): from 75 s (50 atoms, 48 k-points) to 23 min (100 atoms, 24 k-points) on 16 vCPUs, summing to 52 h.", "PBEsol+U single point, 4 runs (spin-polarised): from 18 s (50 atoms, 16 k-points) to 2.5 min (50 atoms, 72 k-points) on 16 vCPUs (AMD EPYC), summing to 4.5 min.", "PBEsol+U search for the lowest filling of the orbitals (50 atoms, 8 k-points, spin-polarised, light settings): 6.5 min on 16 vCPUs (AMD EPYC).", "PBEsol+U relaxation (50 atoms, 16 k-points, spin-polarised, 9 steps): 1.9 min on 16 vCPUs (AMD EPYC).", "PBEsol+U single point with band energies, 3 runs (25 atoms, 128 k-points, spin-polarised): from 67 s (bands at 30 k-points) to 1.7 min (bands at 139 k-points) on 16 vCPUs (AMD EPYC), summing to 4.2 min.", "PBEsol+U DFPT permittivity and Born charges with their ground state (25 atoms, 50 k-points, further k-points of its own for the field's response, spin-polarised): 1.9 min on 16 vCPUs (AMD EPYC).", "phonopy, phonon spectrum and thermal properties from given force constants (25 atoms): 32 s on 4 vCPUs (Intel Xeon).", "A run: 10 s on 4 vCPUs (Intel Xeon).", "phonopy, phonon dispersion from given force constants (25 atoms): 2 s on 4 vCPUs (Intel Xeon).", "Together these used 837 vCPU-hours."]}}